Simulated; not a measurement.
{"formula": "Ti2Rh5Pt", "space_group": "Pbam", "property": "electric field gradients and quadrupole couplings", "method": {"name": "r²SCAN", "program": "dft", "known_error": "These runs use's own PAW data, which differ from the ground state's."}, "notes": ["The gradients are for atoms at rest. Vzz is the tensor's principal value of largest size. A coupling is the size of eQVzz/h, for the isotope's tabulated quadrupole moment Q (Stone, IAEA, INDC(NDS)-0833, 2021). A site's number counts its element's sites in the structure's order.", "Spin–orbit coupling is left out, which can move the gradients at and beside Pt. In our tests it moved some heavy elements' by next to nothing, and Bi's in Bi₂Se₃ by over half.", "We haven't compared a gradient at Pt with measurement, so the known error doesn't cover it."], "caution": "Some of these results are doubtful; see the notes after them.", "values": {"sites": {"Ti": {"Vzz_1e21_V_per_m2": 0.08, "asymmetry": 0.66, "isotope": "49Ti", "quadrupole_coupling_size_MHz": 0.453, "highest_NQR_line_MHz": 0.093}, "Rh1": {"Vzz_1e21_V_per_m2": -3.42, "asymmetry": 0.23}, "Rh2": {"Vzz_1e21_V_per_m2": -3.29, "asymmetry": 0.12}, "Rh3": {"Vzz_1e21_V_per_m2": -3.36, "asymmetry": 0.17}, "Pt": {"Vzz_1e21_V_per_m2": -7.21, "asymmetry": 0.27, "Vzz_axis": "at 40° to its shortest bond (to Rh)"}}}, "structure": {"cell": {"a": 5.417, "b": 10.837, "c": 3.842}, "sites": [["Ti", "4g", 0.2434, 0.1278, 0], ["Rh", "2b", 0, 0, 0.5], ["Rh", "4g", 0.2503, 0.3739, 0], ["Rh", "4h", 0.0016, 0.7509, 0.5], ["Pt", "2d", 0, 0.5, 0.5]], "relaxed_in": "r²SCAN", "starting_structure": "a guess, made by putting other elements into another crystal's structure, and relaxing or resizing it with learned potentials"}, "ground_state": {"method": "r²SCAN", "program": "dft", "energy_above_hull_meV_per_atom": 0, "magnetic_order": "none"}, "notes_on_the_results": {"notes": ["At Pt, a coarser mesh of k-points changes the gradient by 6%.", "By Löwdin's projections in the DFT code, Pt's d orbitals hold 8.86 electrons, and dxy + dx²−y² − (dxz + dyz)/2 − dz² is +0.03, with z along the axis of Vzz. These counts move charge from anions to cations, so they compare only between sites with like neighbours, and to about 0.03 electron. A positive imbalance makes Vzz more positive, but uneven p orbitals, which aren't counted, often outweigh it.", "The gradient at Pt is what is left of large parts that cancel.", "At Ti, Rh1, Rh2 and Rh3, a coarser mesh of k-points may change the gradient by up to a quarter, or by 0.04 × 10²¹ V/m² where it is small."]}, "run_times": {"this_property": ["r²SCAN single point with electric field gradients (16 atoms, 840 k-points): 3.2 min on 4 vCPUs (Intel Xeon).", "r²SCAN single point with electric field gradients on a coarser k-mesh as a check (16 atoms, 420 k-points): 1.8 min on 4 vCPUs (Intel Xeon).", "r²SCAN single point (16 atoms, 420 k-points): 11 s on 16 vCPUs (AMD EPYC).", "Together these used 23 vCPU-minutes."]}}